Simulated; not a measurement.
{"formula": "Tl", "space_group": "P6_3/mmc", "property": "the elastic constants, and the bulk, shear and Young's moduli, in a hybrid", "method": {"name": "small strains in a hybrid, starting from the crystal as relaxed in HSEsol", "program": "dft", "run_in": "HSEsol", "as_run": ["The DFT code strained the relaxed crystal in HSEsol. Its stresses are corrected for a coarse k-mesh by runs of r²SCAN. r²SCAN has next to no gap there, so that correction is rough."], "in_general": "The crystal is strained slightly along each independent direction, in the hybrid that relaxed it and its own magnetic order. Each cell's atoms are relaxed on a coarse k-mesh, and r²SCAN's change of stress on a fine one corrects for that, except in a magnetic or correlated insulator, or where a strain nearly closes r²SCAN's gap. The moduli are Hill's means at 0 K. The DFT code relaxes the crystal and each strained cell's atoms, and gives the stresses. Our own scripts combine them and fit the constants.", "caveats": ["Those differ slightly, which adds to the error of any difference between the runs, and can by itself fail a check."]}, "caution": "Some of these results are doubtful; see the notes after them.", "structure": {"cell": {"a": 3.486, "c": 5.408}, "sites": [["Tl", "2c", "1/3", "2/3", 0.25]], "relaxed_in": "HSEsol", "starting_structure": "a measured one from the Crystallography Open Database"}, "values": {"bulk_modulus_in_GPa": 38, "shear_modulus_in_GPa": 8, "Young's_modulus_in_GPa": 21}, "notes_on_the_results": {"notes": ["The DFT code strained the relaxed crystal in HSEsol. Its stresses are corrected for a coarse k-mesh by runs of r²SCAN. r²SCAN has next to no gap there, so that correction is rough.", "Elastic constants in GPa (atoms relaxed under strains of about 2%, x along a and y in the plane of a and b): C₁₁ = 43.3, C₁₂ = 34.7, C₁₃ = 32.0, C₃₃ = 64.2, C₄₄ = 10.2.", "A polycrystal, by Hill's mean: bulk modulus 38.2 GPa, shear modulus 7.6 GPa, Young's modulus 21.4 GPa, Poisson's ratio 0.41.", "With 1,176 k-points on the coarse mesh in place of 968, the bulk and shear moduli are 38.0 and 6.4 GPa, and single strains' stiffnesses move by up to 26%.", "Held at the hybrid's lattice and not its own, and with its atoms relaxed, r²SCAN gives a bulk modulus of 43.1 GPa and a shear modulus of 6.9 GPa."], "on_the_method": {"caveats": ["With 1,176 k-points on the coarse mesh in place of 968, the bulk and shear moduli are 38.0 and 6.4 GPa, and single strains' stiffnesses move by up to 26%."]}}, "run_times": {"this_calculation": ["r²SCAN relaxation in a fixed cell for the elastic constants, 5 runs (2 atoms, 7,935 k-points): from 3 s (1 step) to 90 s (3 steps) on 16 vCPUs, summing to 2.5 min.", "HSEsol relaxation in a fixed cell for the elastic constants, 4 runs (2 atoms, 968 k-points, 1 step): 21 to 47 s each on 16 vCPUs (AMD EPYC), summing to 2.5 min.", "r²SCAN single point for the elastic constants, 8 runs (2 atoms): from 5 s (968 k-points) to 11 s (1,176 k-points) on 4 vCPUs, summing to 62 s.", "r²SCAN single point for the elastic constants, 2 runs (2 atoms, 7,935 k-points): 8 to 9 s each on 4 vCPUs (AMD EPYC).", "r²SCAN single point for the elastic constants, 2 runs (2 atoms, 7,935 k-points): 7 to 8 s each on 16 vCPUs (AMD EPYC).", "HSEsol single point for the elastic constants, 4 runs (2 atoms, 1,176 k-points): 26 s to 3.7 min each on 16 vCPUs (AMD EPYC), summing to 6.4 min.", "Together these used 3.2 vCPU-hours."]}}